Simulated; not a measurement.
{"formula": "Tm2CdS4", "space_group": "Fd-3m", "property": "relaxed structure and ground state", "method": {"name": "vdW-DF3-opt2", "program": "VASP 6.6.1", "in_general": "The crystal is relaxed with density functional theory in VASP, a plane-wave PAW code, using vdW-DF3-opt2, a nonlocal van der Waals functional, with spin. DFT starts from a learned potential's guess (PET-MAD or PET-OMat) where that lies near the starting structure, and from the starting structure too where the guess goes far. A few collinear magnetic orders are tried wherever a moment survives, and the relaxation keeps the starting symmetry unless such an order lowers it. All this is at 0 K, for perfectly ordered crystals, without zero-point energy, spin–orbit coupling or a Hubbard U. VASP gives the energies, forces and stresses, and our own optimiser moves the atoms and the cell, with the stress corrected for the finite cutoff.", "caveats": ["Tm's empty 4f level may really lie below the conduction band, and narrow the gap.", "Holding 4f in the core can leave false steps in formation energy against La and Lu, which keep it in the valence. We haven't measured them in vdW-DF3-opt2. A frozen 4f shell overstates the lanthanides' contraction. In our r²SCAN tests against measured cells, insulators' volumes were typically 2% too large with Pr or Nd and 1 to 2% too small with Dy to Tm, against 0.5% too large with Y, La or Lu.", "Our PAW files hold the 4f electrons of Tm in the core, as those of a trivalent ion, so its 4f moments and levels are left out unless a method treats that shell by name."]}, "notes": ["Tm is calculated as trivalent, with its 4f electrons held in the core, so their moment and levels are left out."], "structure": {"origin_choice": 2, "cell": {"a": 11.079}, "sites": [["Tm", "16c", 0, 0, 0], ["Cd", "8b", 0.375, 0.375, 0.375], ["S", "32e", 0.2423, 0.2423, 0.2423]], "relaxed_in": "vdW-DF3-opt2", "starting_structure": "a calculated one from the Materials Project", "before_relaxation": {"space_group": "Fd-3m", "origin_choice": 2, "cell": {"a": 11.115}, "sites": [["Tm", "16c", 0, 0, 0], ["Cd", "8b", 0.375, 0.375, 0.375], ["S", "32e", 0.242, 0.242, 0.242]]}}, "values": {"volume_Å3_per_atom": 24.28, "density_g_per_cm3": 5.65, "formation_energy_eV_per_atom": -1.753, "band_gap_eV": 1.07, "least_direct_gap_eV": 1.07, "magnetic_order_without_4f_moments": "none"}, "notes_on_the_results": {"notes": ["Relaxed Tm₂CdS₄: space group Fd-3m, 14 atoms in the primitive cell, 24.28 Å³ per atom, 5.65 g/cm³", "Neighbours: Tm has 6 S at 2.69 Å [TmS₆ octahedron, angles 86 to 94°]. Cd has 4 S at 2.55 Å [CdS₄ tetrahedron]. S has 1 Cd at 2.55 Å and 3 Tm at 2.69 Å. The shortest Tm–Tm distance is 3.92 Å.", "Formation energy: −1.753 eV per atom, from hcp Tm (space group P6_3/mmc), hcp Cd (space group P6_3/mmc) and orthorhombic S₈ (space group Fddd).", "Holding 4f in the core can leave false steps in formation energy against La and Lu, which keep it in the valence. We haven't measured them in vdW-DF3-opt2. A frozen 4f shell overstates the lanthanides' contraction. In our r²SCAN tests against measured cells, insulators' volumes were typically 2% too large with Pr or Nd and 1 to 2% too small with Dy to Tm, against 0.5% too large with Y, La or Lu. Tm's empty 4f level may really lie below the conduction band, and narrow the gap.", "Magnetism: no moments survive from a start with parallel spins. Tm's 4f moment is left out, since its 4f electrons are held in the core.", "Band gap (vdW-DF3-opt2): 1.07 eV, direct, at Γ."]}, "run_times": {"this_calculation": ["The learned potential PET-OMat, first guess at the structure, which DFT may not use (14 atoms): 7 s on 4 vCPUs (AMD EPYC).", "VASP, vdW-DF3-opt2 single point, 2 runs (14 atoms): 46 s (16 k-points, spin-polarised, light settings) and 84 s (4×4×4 k-mesh) on 16 vCPUs.", "The learned potential PET-OMat, finite-difference Hessian to precondition DFT's relaxation (14 atoms): 12 s on 4 vCPUs (AMD EPYC).", "VASP, vdW-DF3-opt2 relaxation (14 atoms, 16 k-points, 3 steps): 2.0 min on 16 vCPUs (Intel Xeon).", "VASP, vdW-DF3-opt2 single point with band energies (14 atoms, 3×3×3 k-mesh, bands at 22 k-points): 66 s on 16 vCPUs (AMD EPYC).", "Together these used 85 vCPU-minutes."]}}